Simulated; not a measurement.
{"formula": "Ti3V2O9", "space_group": "C2/c", "property": "electric field gradients and quadrupole couplings", "method": {"name": "r²SCAN+U (U = 1.4 eV on Ti and 1 eV on V)", "program": "dft", "known_error": "In our tests on 74 crystals, none a known magnet or with a U, 83 quadrupole couplings lay typically 10% from the measured ones, but small ones can be far off, and in four salts with nearly degenerate d orbitals Fe's Mössbauer splittings were mostly 1.6 to 3 times too large."}, "notes": ["The gradients are for atoms at rest. Vzz is the tensor's principal value of largest size. A coupling is the size of eQVzz/h, for the isotope's tabulated quadrupole moment Q (Stone, IAEA, INDC(NDS)-0833, 2021). A site's number counts its element's sites in the structure's order.", "The gradients are those of the magnetic state, whose order, uneven filling of the orbitals or slight distortion can give a site a gradient or an asymmetry that the structure's symmetry forbids. Where it makes a site's atoms differ, the largest is given. An NQR line leaves out the hyperfine field of that order, which would split it.", "The remaining notes are on the crystal's structure and ground state.", "In our tests on oxides, the gap in r²SCAN with a U missed measured ones by 0.5 eV on average, and was about as often too wide as too narrow.", "r²SCAN+U can choose the wrong magnetic order, or give one to a crystal that really has none."], "caution": "Some of these results are doubtful; see the notes after them.", "values": {"sites": {"Ti1": {"Vzz_1e21_V_per_m2": -2.88, "asymmetry": 0.42, "isotope": "49Ti", "quadrupole_coupling_size_MHz": 17.2, "highest_NQR_line_MHz": 3.61}, "Ti2": {"Vzz_1e21_V_per_m2": 2.08, "asymmetry": 0.49, "isotope": "49Ti", "quadrupole_coupling_size_MHz": 12.4, "highest_NQR_line_MHz": 2.6}, "V": {"Vzz_1e21_V_per_m2": -7.13, "asymmetry": 0.43, "Vzz_axis": "towards a neighbouring O", "isotope": "51V", "quadrupole_coupling_size_MHz": 8.97, "highest_NQR_line_MHz": 1.89}, "O1": {"Vzz_1e21_V_per_m2": -3.53, "asymmetry": 0.15, "isotope": "17O", "quadrupole_coupling_size_MHz": 2.18, "highest_NQR_line_MHz": 0.653}, "O2": {"Vzz_1e21_V_per_m2": 2.45, "asymmetry": 0.88, "isotope": "17O", "quadrupole_coupling_size_MHz": 1.52, "highest_NQR_line_MHz": 0.41}, "O3": {"Vzz_1e21_V_per_m2": -3.13, "asymmetry": 0.48, "isotope": "17O", "quadrupole_coupling_size_MHz": 1.94, "highest_NQR_line_MHz": 0.558}, "O4": {"Vzz_1e21_V_per_m2": -3.06, "asymmetry": 0.72, "isotope": "17O", "quadrupole_coupling_size_MHz": 1.89, "highest_NQR_line_MHz": 0.524}, "O5": {"Vzz_1e21_V_per_m2": -2.78, "asymmetry": 0.56, "isotope": "17O", "quadrupole_coupling_size_MHz": 1.72, "highest_NQR_line_MHz": 0.489}}}, "structure": {"cell": {"a": 16.96, "b": 5.032, "c": 7.075, "beta": 105.66}, "sites": [["Ti", "4a", 0, 0, 0], ["Ti", "8f", 0.2156, 0.0027, 0.076], ["V", "8f", 0.0749, 0.5004, 0.3953], ["O", "4e", 0, 0.8206, 0.25], ["O", "8f", 0.0442, 0.3402, 0.1261], ["O", "8f", 0.1082, 0.1436, 0.521], ["O", "8f", 0.1767, 0.33, 0.9332], ["O", "8f", 0.2263, 0.1734, 0.3209]], "relaxed_in": "r²SCAN+U (U = 1.4 eV on Ti and 1 eV on V)", "starting_structure": "a calculated one from the Open Quantum Materials Database"}, "ground_state": {"method": "r²SCAN+U", "program": "dft", "energy_above_hull_meV_per_atom": 14, "magnetic_order": "antiferromagnetic"}, "notes_on_the_results": {"notes": ["By Löwdin's projections, V's d orbitals hold 3.27 electrons, and dxy + dx²−y² − (dxz + dyz)/2 − dz² is −0.56, with z along the axis of Vzz. These counts move charge from anions to cations, so they compare only between sites with like neighbours, and to about 0.03 electron. A positive imbalance makes Vzz more positive, but uneven p orbitals, which aren't counted, often outweigh it.", "Where the asymmetry is near 1, Vzz's sign and axis say little.", "The remaining notes are on the crystal's structure and ground state.", "The electrons with a U may settle in several states, and this is the lowest that a search found in this cell."]}, "run_times": {"this_property": ["r²SCAN+U single point with electric field gradients (28 atoms, 144 k-points, spin-polarised): 67 s on 16 vCPUs (AMD EPYC).", "r²SCAN+U single point (28 atoms, 144 k-points, spin-polarised): 72 s on 16 vCPUs (AMD EPYC).", "Together these used 37 vCPU-minutes."]}}